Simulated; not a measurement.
{"formula": "Li3BN2", "space_group": "P4_2/mnm", "property": "elastic stiffness", "method": {"name": "r²SCAN, from the stresses under strains of about 1% with the atoms relaxed, at 0 K", "program": "dft", "known_error": "In our tests of r²SCAN on semiconductors and insulators without moments, the bulk modulus was typically 6% from the measured one (167 crystals), and the shear modulus 4%, mostly too high (57)."}, "notes": ["The constants are the independent ones, in Voigt's notation, with x along a and y in the plane of a and b.", "The first three moduli are a polycrystal's, as Hill's means of Reuss's and Voigt's bounds, and they give the sound speeds and the Debye temperature. The hydrostatic bulk modulus is a single crystal's, in the limit of zero pressure. The minimum conductivity is Cahill's estimate of what vibrations alone would carry in the same solid fully disordered, at high temperature, and isn't the crystal's.", "An elastically stable crystal can still have unstable vibrations.", "The remaining notes are on the crystal's structure and ground state.", "The gap in r²SCAN is typically 20 to 30% too narrow, by our tests."], "values": {"bulk_modulus_GPa": 74.8, "shear_modulus_GPa": 51.7, "young_modulus_GPa": 126, "poisson_ratio": 0.22, "elastically_stable": true, "elastic_constants_GPa": {"C11": 164, "C12": 73.1, "C13": 37.9, "C33": 90.9, "C44": 45.6, "C66": 91.3}, "density_g_per_cm3": 1.78, "hydrostatic_bulk_modulus_GPa": 69.9, "bulk_modulus_bounds_GPa": [69.9, 79.7], "shear_modulus_bounds_GPa": [48.8, 54.5], "universal_anisotropy_index": 0.72, "bulk_over_shear_modulus": 1.45, "young_moduli_along_x_y_z_GPa": [126, 126, 78.8], "linear_compressibilities_along_x_y_z_per_TPa": [2.84, 2.84, 8.64], "longitudinal_sound_speed_km_per_s": 8.98, "transverse_sound_speed_km_per_s": 5.39, "mean_sound_speed_km_per_s": 5.96, "debye_temperature_K": 845, "minimum_lattice_thermal_conductivity_W_per_m_K": 2.5}, "measured": ["Measured on Li3BN2 (α, tetragonal, P42212): density 1.747 g/cm³ (calculated from X-ray cell).", "Measured on Li3BN2 (α, tetragonal, P42212): density 1.75 g/cm³ (experimental density)."], "structure": {"cell": {"a": 4.631, "c": 5.183}, "sites": [["Li", "2a", 0, 0, 0], ["Li", "4d", 0, 0.5, 0.25], ["B", "2b", 0, 0, 0.5], ["N", "4f", 0.2956, 0.2956, 0]], "relaxed_in": "r²SCAN", "starting_structure": "a measured one from the Crystallography Open Database"}, "ground_state": {"method": "r²SCAN", "program": "dft", "energy_above_hull_meV_per_atom": 0, "magnetic_order": "none"}, "run_times": {"this_property": ["r²SCAN relaxation in a fixed cell for the elastic constants, 4 runs (12 atoms, 192 k-points): from 6 s to 7 s (both of those: 3 steps) on 16 vCPUs, summing to 27 s."]}}